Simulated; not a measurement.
{"formula": "Nb5Pd4P4", "space_group": "I4/m", "property": "surface energy and work function", "of": {"face": "(1 1 0)", "terminations": ["NbP, with Pd at 0.13 Å beneath it as cut", "Pd, with Pd at 0.29 Å beneath it as cut"]}, "method": {"name": "r²SCAN on a slab", "program": "dft", "known_error": "In our r²SCAN tests, work functions were 0.2 eV too low on average and up to 0.7 (37 faces of 16 crystals), and five elements' mean surface energies within 21% of measurement; compounds' are untested."}, "notes": ["The surface stress is rough: in our test on one face of a metal, it went from 0.8 to 1.9 N/m with the mesh and the thickness.", "The cut breaks 15.0 Nb–Pd (2.89 to 3.05 Å), 15.0 Pd–Pd (2.85 Å), 11.3 Pd–P (2.36 to 2.47 Å), 7.5 Nb–Nb (3.46 Å) and 7.5 Nb–P (2.97 Å) bonds per nm², for the two new faces together.", "The slab's two sides differ, so its energy and stress are their means, and any pair of numbers is in the order of the terminations.", "The slab is bare and stoichiometric. A learned potential (PET-OMat) chose its cut and starting positions, from which r²SCAN relaxed it, with its middle held. A reconstruction may have been missed, and no other thickness was tried."], "values": {"mean_surface_energy_J_per_m2": 1.58, "work_function_eV": [4.06, 4.1], "mean_tensile_surface_stress_averaged_over_directions_N_per_m": 1.9, "outer_atoms_move_out_from_slab_middle_A": [{"Nb": -0.27, "P": -0.02}, {"Pd": -0.15}]}, "structure": {"cell": {"a": 10.383, "c": 3.623}, "sites": [["Nb", "2a", 0, 0, 0], ["Nb", "8h", 0.3125, 0.3778, 0], ["Pd", "8h", 0.1155, 0.5955, 0], ["P", "8h", 0.0594, 0.2437, 0]], "relaxed_in": "r²SCAN", "starting_structure": "a measured one from the Crystallography Open Database", "slab": {"atoms": 26, "thickness_A": 14.7, "surface_cell": {"a": 3.62, "b": 7.56, "gamma": 76.1}}}, "ground_state": {"method": "r²SCAN", "program": "dft", "energy_above_hull_meV_per_atom": 18, "magnetic_order": "none"}, "notes_on_the_results": {"notes": ["Another cut of this face gives 1.59 J/m², as the mean of its two sides.", "Another cut of this face gives 1.59 J/m²."]}, "run_times": {"this_property": ["The learned potential PET-OMat, first guess at the structure, which DFT may not use (13 atoms): 9 s on 4 vCPUs (AMD EPYC).", "The learned potential PET-OMat, screening and relaxations of candidate slabs, 3 runs (at most 112 atoms): from 47 s (1 face) to 2.6 min (14 faces) on 16 vCPUs, summing to 4.5 min.", "r²SCAN relaxation in a fixed cell, 2 runs (26 atoms, cell with vacuum, 6 steps): 2.6 min (40 k-points) and 4.0 min (50 k-points) on 4 vCPUs (Intel Xeon 6975P-C).", "r²SCAN relaxation in a fixed cell (52 atoms, 30 k-points, cell with vacuum, 5 steps): 1.9 min on 16 vCPUs (AMD EPYC).", "r²SCAN single point, 5 runs: from 42 s (13 atoms, 1,296 k-points) to 5.9 min (52 atoms, 60 k-points, cell with vacuum) on 4 vCPUs, summing to 17 min.", "r²SCAN single point, 2 runs (26 atoms): 3 s (90 k-points, cell with vacuum) and 5 s (540 k-points) on one H100 GPU.", "r²SCAN relaxation in a fixed cell, 2 runs (cell with vacuum): 38 s (26 atoms, 50 k-points, 5 steps) and 93 s (78 atoms, 16 k-points, 8 steps) on 16 vCPUs (AMD EPYC).", "r²SCAN single point, 2 runs (cell with vacuum): 56 s (26 atoms, 120 k-points) and 87 s (78 atoms, 36 k-points) on 16 vCPUs (AMD EPYC).", "Together these used 4.5 vCPU-hours and 9 s of an H100.", "These runs were for 5 cuts of its faces together."]}}